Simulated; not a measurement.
{"series": "Core levels after adsorption of compounds of Ru on bare W(110)", "what_changes": "the ligands", "about": "These values are gathered from the members' own records, and the series may have further members that aren't given here. A pair of members is compared in the methods that have both. The methods disagree on it if two put it in opposite orders, each by more than any stated margin, and it's otherwise too close to tell if one is within that margin. Signs are counted likewise. A percentage is null where the mean size is within the margin. Agreement between methods doesn't show that they're right.", "quantities": [{"quantity": "Ru 3d5/2 binding energy from the Fermi level, in eV", "methods_and_checks": ["Plane-wave PAW DFT in VASP 6.6.1, as the difference of total energies with and without a core hole, corrected on a surface for the hole's periodic images. Each functional takes the same structure, which r²SCAN+rVV10 in our DFT code relaxed, mostly from a learned potential's proposal. Each element's binding energies are tied to one measured line, so the functionals' agreement on their size shows little, and it's their changes between members that test them. The runs have a frozen core, and on our test molecules r²SCAN's 2p shifts of Al, Si, P and S were on average 6 to 7% larger than all-electron PySCF's, by up to 0.6 eV, and some metals' were off by as large a share or more. A small shift whose initial- and final-state parts nearly cancel can be off by a larger one. A member with unlike atoms of an element gives the sort that its note names. Unless the quantity names an element, that atom can be of another element from one member to the next, as the one that binds comes first. Outside metals each face has its own zero, its vacuum level, so a change of binding energy between faces includes that of their potentials, and spectra wouldn't show it as it stands. Members can differ in their site and coverage, and their own records have the known errors."], "members": [{"member": "RuO4", "note": "3d5/2 of Ru in RuO4, bonded to 4 O; its own record has a doubt; its sort is unchecked against measurements", "r²SCAN": 279.99, "RPBE": 279.93, "PBEsol": 279.92}, {"member": "RuCp2", "note": "3d5/2 of Ru in RuCp2, bonded to 6 C, and to 4 W of the surface; its own record has a doubt; its sort is unchecked against measurements", "r²SCAN": 279.81, "RPBE": 279.8, "PBEsol": 279.79}, {"member": "Ru(chd)(CO)3", "note": "3d5/2 of Ru in Ru(chd)(CO)3, bonded to 5 C, and to 2 W of the surface; its own record has a doubt; its sort is unchecked against measurements", "r²SCAN": 280.2, "RPBE": 280.19, "PBEsol": 280.14}, {"member": "RuCpEt(CO)2", "note": "3d5/2 of Ru in RuCpEt(CO)2, bonded to 8 C, and to W of the surface; its sort is unchecked against measurements", "r²SCAN": 280.6, "RPBE": 280.56, "PBEsol": 280.52}, {"member": "Ru(dmbd)(CO)3", "note": "3d5/2 of Ru in Ru(dmbd)(CO)3, bonded to 7 C, and to W of the surface; its sort is unchecked against measurements", "r²SCAN": 280.78, "RPBE": 280.72, "PBEsol": 280.65}, {"member": "Ru(C6H6)(chd)", "note": "3d5/2 of Ru in Ru(C6H6)(chd), bonded to 4 C, and to 4 W of the surface; its own record has a doubt; its sort is unchecked against measurements", "r²SCAN": 279.53, "RPBE": 279.54, "PBEsol": 279.51}, {"member": "Ru(EtCp)2", "note": "3d5/2 of Ru in Ru(EtCp)2, bonded to 6 C, and to 4 W of the surface; its own record has a doubt; its sort is unchecked against measurements", "r²SCAN": 279.99, "RPBE": 279.96, "PBEsol": 279.94}, {"member": "Ru(EtCp)(dmpd)", "note": "3d5/2 of Ru in Ru(EtCp)(dmpd), bonded to 7 C, and to 3 W of the surface; its own record has a doubt; its sort is unchecked against measurements", "r²SCAN": 279.94, "RPBE": 279.93, "PBEsol": 279.93}], "agreement": {"margin": 0.1, "all methods": {"on_each_member's_sign": {"agree": 8, "disagree": 0}, "on_each_pair's_order": {"agree": 25, "disagree": 0, "too_close_to_tell": 3}}, "RPBE against r²SCAN": {"on_each_member's_sign": {"agree": 8, "disagree": 0}, "on_each_pair's_order": {"agree": 25, "disagree": 0, "too_close_to_tell": 3}, "mean_difference": -0.0262, "mean_absolute_difference_as_percent_of_the_mean_size": 0.0, "mean_absolute_difference_in_changes_between_members_as_percent_of_their_mean_size": 6.3}, "PBEsol against r²SCAN": {"on_each_member's_sign": {"agree": 8, "disagree": 0}, "on_each_pair's_order": {"agree": 25, "disagree": 0, "too_close_to_tell": 3}, "mean_difference": -0.055, "mean_absolute_difference_as_percent_of_the_mean_size": 0.0, "mean_absolute_difference_in_changes_between_members_as_percent_of_their_mean_size": 9.6}}}, {"quantity": "shift of the named atom's line from the free molecule's, in eV", "methods_and_checks": ["Plane-wave PAW DFT in VASP 6.6.1, as the difference of total energies with and without a core hole, corrected on a surface for the hole's periodic images. Each functional takes the same structure, which r²SCAN+rVV10 in our DFT code relaxed, mostly from a learned potential's proposal. Each element's binding energies are tied to one measured line, so the functionals' agreement on their size shows little, and it's their changes between members that test them. The runs have a frozen core, and on our test molecules r²SCAN's 2p shifts of Al, Si, P and S were on average 6 to 7% larger than all-electron PySCF's, by up to 0.6 eV, and some metals' were off by as large a share or more. A small shift whose initial- and final-state parts nearly cancel can be off by a larger one. A member with unlike atoms of an element gives the sort that its note names. Unless the quantity names an element, that atom can be of another element from one member to the next, as the one that binds comes first. Outside metals each face has its own zero, its vacuum level, so a change of binding energy between faces includes that of their potentials, and spectra wouldn't show it as it stands. Members can differ in their site and coverage, and their own records have the known errors."], "members": [{"member": "RuO4", "note": "3d5/2 of Ru in RuO4, bonded to 4 O; counted from free RuO4's Ru bonded to 4 O; its own record has a doubt; its sort is unchecked against measurements", "r²SCAN": -10.75, "RPBE": -10.27, "PBEsol": -10.0}, {"member": "RuCp2", "note": "3d5/2 of Ru in RuCp2, bonded to 6 C, and to 4 W of the surface; counted from free RuCp2's Ru bonded to 10 C; its own record has a doubt; its sort is unchecked against measurements", "r²SCAN": -1.04, "RPBE": -1.17, "PBEsol": -1.01}, {"member": "Ru(chd)(CO)3", "note": "3d5/2 of Ru in Ru(chd)(CO)3, bonded to 5 C, and to 2 W of the surface; counted from free Ru(chd)(CO)3's Ru bonded to 7 C; its own record has a doubt; its sort is unchecked against measurements", "r²SCAN": -2.29, "RPBE": -2.35, "PBEsol": -2.18}, {"member": "RuCpEt(CO)2", "note": "3d5/2 of Ru in RuCpEt(CO)2, bonded to 8 C, and to W of the surface; counted from free RuCpEt(CO)2's Ru bonded to 8 C; its sort is unchecked against measurements", "r²SCAN": -1.76, "RPBE": -1.83, "PBEsol": -1.65}, {"member": "Ru(dmbd)(CO)3", "note": "3d5/2 of Ru in Ru(dmbd)(CO)3, bonded to 7 C, and to W of the surface; counted from free Ru(dmbd)(CO)3's Ru bonded to 7 C; its sort is unchecked against measurements", "r²SCAN": -1.71, "RPBE": -1.8, "PBEsol": -1.65}, {"member": "Ru(C6H6)(chd)", "note": "3d5/2 of Ru in Ru(C6H6)(chd), bonded to 4 C, and to 4 W of the surface; counted from free Ru(C6H6)(chd)'s Ru bonded to 10 C; its own record has a doubt; its sort is unchecked against measurements", "r²SCAN": -0.89, "RPBE": -1.06, "PBEsol": -0.91}, {"member": "Ru(EtCp)2", "note": "3d5/2 of Ru in Ru(EtCp)2, bonded to 6 C, and to 4 W of the surface; counted from free Ru(EtCp)2's Ru bonded to 10 C; its own record has a doubt; its sort is unchecked against measurements", "r²SCAN": -0.57, "RPBE": -0.73, "PBEsol": -0.57}, {"member": "Ru(EtCp)(dmpd)", "note": "3d5/2 of Ru in Ru(EtCp)(dmpd), bonded to 7 C, and to 3 W of the surface; counted from free Ru(EtCp)(dmpd)'s Ru bonded to 10 C; its own record has a doubt; its sort is unchecked against measurements", "r²SCAN": -0.76, "RPBE": -0.89, "PBEsol": -0.69}], "agreement": {"margin": 0.1, "all methods": {"on_each_member's_sign": {"agree": 8, "disagree": 0}, "on_each_pair's_order": {"agree": 26, "disagree": 0, "too_close_to_tell": 2}}, "RPBE against r²SCAN": {"on_each_member's_sign": {"agree": 8, "disagree": 0}, "on_each_pair's_order": {"agree": 27, "disagree": 0, "too_close_to_tell": 1}, "mean_difference": -0.0412, "mean_absolute_difference_as_percent_of_the_mean_size": 6.5, "mean_absolute_difference_in_changes_between_members_as_percent_of_their_mean_size": 6.4}, "PBEsol against r²SCAN": {"on_each_member's_sign": {"agree": 8, "disagree": 0}, "on_each_pair's_order": {"agree": 26, "disagree": 0, "too_close_to_tell": 2}, "mean_difference": 0.139, "mean_absolute_difference_as_percent_of_the_mean_size": 5.8, "mean_absolute_difference_in_changes_between_members_as_percent_of_their_mean_size": 7.5}}}, {"quantity": "O 1s binding energy from the Fermi level, in eV", "methods_and_checks": ["Plane-wave PAW DFT in VASP 6.6.1, as the difference of total energies with and without a core hole, corrected on a surface for the hole's periodic images. Each functional takes the same structure, which r²SCAN+rVV10 in our DFT code relaxed, mostly from a learned potential's proposal. Each element's binding energies are tied to one measured line, so the functionals' agreement on their size shows little, and it's their changes between members that test them. The runs have a frozen core, and on our test molecules r²SCAN's 2p shifts of Al, Si, P and S were on average 6 to 7% larger than all-electron PySCF's, by up to 0.6 eV, and some metals' were off by as large a share or more. A small shift whose initial- and final-state parts nearly cancel can be off by a larger one. A member with unlike atoms of an element gives the sort that its note names. Unless the quantity names an element, that atom can be of another element from one member to the next, as the one that binds comes first. Outside metals each face has its own zero, its vacuum level, so a change of binding energy between faces includes that of their potentials, and spectra wouldn't show it as it stands. Members can differ in their site and coverage, and their own records have the known errors."], "members": [{"member": "RuO4", "note": "1s of O in RuO4, bonded to Ru, and to W of the surface; its own record has a doubt; its sort is unchecked against measurements", "r²SCAN": 529.31, "RPBE": 529.39, "PBEsol": 529.59}, {"member": "Ru(chd)(CO)3", "note": "1s of O in Ru(chd)(CO)3, bonded to C, and to W of the surface; its own record has a doubt; its sort is unchecked against measurements", "r²SCAN": 530.73, "RPBE": 530.79, "PBEsol": 530.95}, {"member": "RuCpEt(CO)2", "note": "1s of O in RuCpEt(CO)2, bonded to C, and to 2 W of the surface; its sort is unchecked against measurements", "r²SCAN": 531.47, "RPBE": 531.52, "PBEsol": 531.7}, {"member": "Ru(dmbd)(CO)3", "note": "1s of O in Ru(dmbd)(CO)3, bonded to C, and to 2 W of the surface; its sort is unchecked against measurements", "r²SCAN": 531.38, "RPBE": 531.43, "PBEsol": 531.61}], "agreement": {"margin": 0.1, "all methods": {"on_each_member's_sign": {"agree": 4, "disagree": 0}, "on_each_pair's_order": {"agree": 5, "disagree": 0, "too_close_to_tell": 1}}, "RPBE against r²SCAN": {"on_each_member's_sign": {"agree": 4, "disagree": 0}, "on_each_pair's_order": {"agree": 5, "disagree": 0, "too_close_to_tell": 1}, "mean_difference": 0.06, "mean_absolute_difference_as_percent_of_the_mean_size": 0.0, "mean_absolute_difference_in_changes_between_members_as_percent_of_their_mean_size": 1.4}, "PBEsol against r²SCAN": {"on_each_member's_sign": {"agree": 4, "disagree": 0}, "on_each_pair's_order": {"agree": 5, "disagree": 0, "too_close_to_tell": 1}, "mean_difference": 0.24, "mean_absolute_difference_as_percent_of_the_mean_size": 0.0, "mean_absolute_difference_in_changes_between_members_as_percent_of_their_mean_size": 2.5}}}, {"quantity": "shift from the substrate's own line, of a surface atom that the species has changed, in eV", "methods_and_checks": ["Plane-wave PAW DFT in VASP 6.6.1, as the difference of total energies with and without a core hole, corrected on a surface for the hole's periodic images. Each functional takes the same structure, which r²SCAN+rVV10 in our DFT code relaxed, mostly from a learned potential's proposal. Each element's binding energies are tied to one measured line, so the functionals' agreement on their size shows little, and it's their changes between members that test them. The runs have a frozen core, and on our test molecules r²SCAN's 2p shifts of Al, Si, P and S were on average 6 to 7% larger than all-electron PySCF's, by up to 0.6 eV, and some metals' were off by as large a share or more. A small shift whose initial- and final-state parts nearly cancel can be off by a larger one. A member with unlike atoms of an element gives the sort that its note names. Unless the quantity names an element, that atom can be of another element from one member to the next, as the one that binds comes first. Outside metals each face has its own zero, its vacuum level, so a change of binding energy between faces includes that of their potentials, and spectra wouldn't show it as it stands. Members can differ in their site and coverage, and their own records have the known errors."], "members": [{"member": "RuO4", "note": "4f7/2 of surface W bonded to 10 W, and to O of the species; its own record has a doubt; its sort is unchecked against measurements", "r²SCAN": 0.09, "RPBE": 0.07, "PBEsol": 0.06}, {"member": "RuCp2", "note": "4f7/2 of surface W bonded to 10 W, and to 2 C of the species; its own record has a doubt; its sort is unchecked against measurements", "r²SCAN": -0.32, "RPBE": -0.3, "PBEsol": -0.3}, {"member": "Ru(chd)(CO)3", "note": "4f7/2 of surface W bonded to 10 W, and to O and C of the species; its own record has a doubt; its sort is unchecked against measurements", "r²SCAN": 0.2, "RPBE": 0.18, "PBEsol": 0.18}, {"member": "RuCpEt(CO)2", "note": "4f7/2 of surface W bonded to 10 W, and to C of the species; its sort is unchecked against measurements", "r²SCAN": -0.41, "RPBE": -0.4, "PBEsol": -0.4}, {"member": "Ru(dmbd)(CO)3", "note": "4f7/2 of surface W bonded to 10 W, and to O and C of the species; its sort is unchecked against measurements", "r²SCAN": -0.01, "RPBE": -0.02, "PBEsol": -0.01}, {"member": "Ru(C6H6)(chd)", "note": "4f7/2 of surface W bonded to 10 W, and to 3 C of the species; its own record has a doubt; its sort is unchecked against measurements", "r²SCAN": -0.1, "RPBE": -0.1, "PBEsol": -0.11}, {"member": "Ru(EtCp)2", "note": "4f7/2 of surface W bonded to 10 W, and to 3 C of the species; its own record has a doubt; its sort is unchecked against measurements", "r²SCAN": -0.11, "RPBE": -0.11, "PBEsol": -0.11}, {"member": "Ru(EtCp)(dmpd)", "note": "4f7/2 of surface W bonded to 10 W, and to 2 C and Ru of the species; its own record has a doubt; its sort is unchecked against measurements", "r²SCAN": -0.13, "RPBE": -0.11, "PBEsol": -0.1}], "agreement": {"margin": 0.1, "all methods": {"on_each_member's_sign": {"agree": 4, "disagree": 0, "too_close_to_tell": 4}, "on_each_pair's_order": {"agree": 20, "disagree": 0, "too_close_to_tell": 8}}, "RPBE against r²SCAN": {"on_each_member's_sign": {"agree": 5, "disagree": 0, "too_close_to_tell": 3}, "on_each_pair's_order": {"agree": 20, "disagree": 0, "too_close_to_tell": 8}, "mean_difference": 0.0, "mean_absolute_difference_as_percent_of_the_mean_size": 7.3, "mean_absolute_difference_in_changes_between_members_as_percent_of_their_mean_size": 8.1}, "PBEsol against r²SCAN": {"on_each_member's_sign": {"agree": 4, "disagree": 0, "too_close_to_tell": 4}, "on_each_pair's_order": {"agree": 20, "disagree": 0, "too_close_to_tell": 8}, "mean_difference": 0.0, "mean_absolute_difference_as_percent_of_the_mean_size": 8.8, "mean_absolute_difference_in_changes_between_members_as_percent_of_their_mean_size": 10.2}}}, {"quantity": "C 1s binding energy from the Fermi level, in eV", "methods_and_checks": ["Plane-wave PAW DFT in VASP 6.6.1, as the difference of total energies with and without a core hole, corrected on a surface for the hole's periodic images. Each functional takes the same structure, which r²SCAN+rVV10 in our DFT code relaxed, mostly from a learned potential's proposal. Each element's binding energies are tied to one measured line, so the functionals' agreement on their size shows little, and it's their changes between members that test them. The runs have a frozen core, and on our test molecules r²SCAN's 2p shifts of Al, Si, P and S were on average 6 to 7% larger than all-electron PySCF's, by up to 0.6 eV, and some metals' were off by as large a share or more. A small shift whose initial- and final-state parts nearly cancel can be off by a larger one. A member with unlike atoms of an element gives the sort that its note names. Unless the quantity names an element, that atom can be of another element from one member to the next, as the one that binds comes first. Outside metals each face has its own zero, its vacuum level, so a change of binding energy between faces includes that of their potentials, and spectra wouldn't show it as it stands. Members can differ in their site and coverage, and their own records have the known errors."], "members": [{"member": "RuCp2", "note": "1s of C in RuCp2, bonded to H and 2 C, and to 2 W of the surface; its own record has a doubt; its sort is unchecked against measurements", "r²SCAN": 284.4, "RPBE": 284.46, "PBEsol": 284.58}, {"member": "Ru(chd)(CO)3", "note": "1s of C in Ru(chd)(CO)3, bonded to O and Ru, and to 3 W of the surface; its own record has a doubt; its sort is unchecked against measurements", "r²SCAN": 284.66, "RPBE": 284.71, "PBEsol": 284.92}, {"member": "RuCpEt(CO)2", "note": "1s of C in RuCpEt(CO)2, bonded to O and Ru, and to 3 W of the surface; its sort is unchecked against measurements", "r²SCAN": 284.63, "RPBE": 284.72, "PBEsol": 284.93}, {"member": "Ru(dmbd)(CO)3", "note": "1s of C in Ru(dmbd)(CO)3, bonded to O and Ru, and to 3 W of the surface; its sort is unchecked against measurements", "r²SCAN": 284.73, "RPBE": 284.79, "PBEsol": 285.01}, {"member": "Ru(C6H6)(chd)", "note": "1s of C in Ru(C6H6)(chd), bonded to H and 2 C, and to 3 W of the surface; its own record has a doubt; its sort is unchecked against measurements", "r²SCAN": 284.75, "RPBE": 284.78, "PBEsol": 284.89}, {"member": "Ru(EtCp)2", "note": "1s of C in Ru(EtCp)2, bonded to H and 2 C, and to 3 W of the surface; its own record has a doubt; its sort is unchecked against measurements", "r²SCAN": 284.54, "RPBE": 284.62, "PBEsol": 284.75}, {"member": "Ru(EtCp)(dmpd)", "note": "1s of C in Ru(EtCp)(dmpd), bonded to 2 H and C, and to 3 W of the surface; its own record has a doubt; its sort is unchecked against measurements", "r²SCAN": 284.47, "RPBE": 284.53, "PBEsol": 284.62}], "agreement": {"margin": 0.1, "all methods": {"on_each_member's_sign": {"agree": 7, "disagree": 0}, "on_each_pair's_order": {"agree": 11, "disagree": 0, "too_close_to_tell": 10}}, "RPBE against r²SCAN": {"on_each_member's_sign": {"agree": 7, "disagree": 0}, "on_each_pair's_order": {"agree": 11, "disagree": 0, "too_close_to_tell": 10}, "mean_difference": 0.0614, "mean_absolute_difference_as_percent_of_the_mean_size": 0.0, "mean_absolute_difference_in_changes_between_members_as_percent_of_their_mean_size": 14.2}, "PBEsol against r²SCAN": {"on_each_member's_sign": {"agree": 7, "disagree": 0}, "on_each_pair's_order": {"agree": 12, "disagree": 0, "too_close_to_tell": 9}, "mean_difference": 0.217, "mean_absolute_difference_as_percent_of_the_mean_size": 0.1, "mean_absolute_difference_in_changes_between_members_as_percent_of_their_mean_size": 48.5}}}]}